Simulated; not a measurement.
{"formula": "PdPt9Sn2", "space_group": "P4/mmm", "property": "optical response and colour of a metal", "method": {"name": "r²SCAN", "program": "dft", "known_error": "In our tests on 21 metals, its reflectance near 633 nm missed the measured one by 4 percentage points in the median, but by 19 to 28 in copper, TiN and AuAl₂, and in an earlier test by 38 in VN."}, "notes": ["The spectrum is that of independent particles, without local fields or spin–orbit coupling. The free electrons' damping isn't calculated, but taken as 0.1 eV. The transitions between bands are smeared by 0.1 eV, and their lifetimes, which would smooth peaks and dips, are left out.", "A reflectance is a flat surface's at normal incidence, and the colour is that of its mirror reflection in daylight. They and ε are means over polarisations. The film is free-standing and has that mean ε, and the sunlight is AM1.5G. The sphere is far smaller than the wavelength, and a value for a range is a mean over photon energy.", "The lowest plasmon is taken as the first energy at which ε₁ rises through zero with an ε₂ under 2, or under 5 if that zero is sharp. The strongest peak of energy loss can lie far higher. Over 8 eV ε₁ often grazes zero, so the plasmon can be many eV wide, and another zero could have counted. Its energy hasn't been tested against measurement."], "structure": {"cell": {"a": 3.996, "c": 11.965}, "sites": [["Pd", "1a", 0, 0, 0], ["Pt", "1c", 0.5, 0.5, 0], ["Pt", "2e", 0, 0.5, 0.5], ["Pt", "2h", 0.5, 0.5, 0.3329], ["Pt", "4i", 0, 0.5, 0.1638], ["Sn", "2g", 0, 0, 0.3264]], "relaxed_in": "r²SCAN", "starting_structure": "a calculated one from the Alexandria database"}, "values": {"unscreened_plasma_energy_of_free_electrons_eV": 3.78, "least_unscreened_plasma_energy_over_polarisations_eV": 3.3, "polarisation_of_plasmon_and_onset": "across c", "lowest_plasmon_eV": 23.4, "interband_onset_eV": null, "reflectance_percent": {"450 nm": 56, "550 nm": 62, "633 nm": 65, "650 nm": 65}, "permittivity_at_633_nm": {"ε1": -8.4, "ε2": 28}, "interband_ε2": {"0.5 eV": 105, "0.75 eV": 49, "1 eV": 34, "1.25 eV": 38, "1.5 eV": 39, "2 eV": 27, "3 eV": 16, "5 eV": 6.4}, "plasmonic_quality_−ε1/ε2_at_633_nm": 0.3, "colour_CIELAB": {"L*": 83, "a*": -1, "b*": 5, "C*": 5}, "sunlight_absorbed_by_an_opaque_piece_percent": 36, "daylight_through_a_10_nm_film_percent": 18, "width_of_hyperbolic_range_eV": 0.0, "absorption_of_a_small_sphere_in_water_um2_per_um3": {"400 to 700 nm": 13, "700 to 1350 nm": 3.7}, "mean_interband_ε2_from_800_to_2500_nm": 47}, "ground_state": {"method": "r²SCAN", "program": "dft", "energy_above_hull_meV_per_atom": 36, "magnetic_order": "none"}, "notes_on_the_results": {"notes": ["The free electrons' plasma energy is 3.78 eV (4.0 across c and 3.3 along c). The plasmon is given for light polarised across c, where the crystal conducts best. That polarisation's ε₁ first rises through zero at 1.42 eV, but with an ε₂ of 33 that is too damped to count as a plasmon. The lowest zero that is sharp, or has little loss, is the plasmon at 23.40 eV.", "For light polarised across c, the ε₂ of the transitions between bands is already over 1 at 0.3 eV, the lowest energy that is looked at, so no onset is given. A clear window, in which it stays under 1 just above the plasmon, is looked for only where the plasmon lies under 5 eV.", "At 633 nm, depending on the polarisation, it reflects 62% across c and 69% along c, a contrast of 7 points.", "The absorption of a small sphere of it in water has no strong, clear peak between 0.5 and 5 eV, but rises to 72 μm² per μm³ by 5 eV. The sphere's plasmon needs ε₁ near −3.5 and a small ε₂.", "From 0.82 eV to 1.42 eV, ε₁ is negative for one polarisation and positive for another, and that is the widest of several such stretches. But to count as hyperbolic it has to be larger in size than ε₂ in both, and no such range is 0.05 eV wide. Within that stretch it comes nearest at 1.05 eV, where ε is −11 + 32i across c and 13 + 39i along c."]}, "run_times": {"this_property": ["r²SCAN single point with independent-particle optics (12 atoms, 324 k-points, 162-point k-mesh for the optics, 214 bands, k·p interpolation between the k-points): 1.9 min on 4 vCPUs (AMD EPYC)."]}}